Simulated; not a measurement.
{"formula": "Pm2P3N7", "space_group": "C2/c", "property": "refractive index and optical absorption", "method": {"name": "r²SCAN by independent particles, moved to HSE06's gap, without excitons, local fields, phonons or spin–orbit coupling", "program": "our DFT code", "known_error": "We have no test with 4f electrons held in the core, and in our tests on 54 other crystals with direct gaps over 1.2 eV, it missed the refractive index measured below the gap by 3% on average."}, "notes": ["The 4f electrons of Pm are held in the core, so every transition from or to them is missing, and the real crystal can absorb light below these onsets.", "The onsets share the error of HSE06's gap. In our tests on six semiconductors with 4f electrons in the core, HSE06's gap was narrower than the measured one, mostly an edge of absorption, by 0.35 eV on average and by up to 0.6.", "Coordinates of k are in the reciprocal axes of the conventional cell.", "The remaining notes are on the crystal's structure and ground state.", "Pm is calculated as trivalent, with its 4f electrons held in the core, so their moment and levels are left out. Its PAW file is pslibrary's, regenerated with an added f projector that was set by agreement with VASP.", "The gap in r²SCAN is usually too narrow, but the 4f levels that are left out, above all Pr's and Tb's, can really lie inside a wide gap, and make the real one narrower still."], "values": {"refractive_index_at_long_wavelengths": 2.22, "electronic_permittivity": 4.91, "refractive_index_at_589_nm": 2.27, "refractive_index_at_589_nm_by_polarisation": {"at 32° from a": 2.22, "at 11° from c": 2.27, "along b": 2.32}, "birefringence_at_long_wavelengths": 0.093, "birefringence_at_589_nm": 0.104, "abbe_number": 31, "onset_of_direct_absorption_at_1_per_μm_eV": 4.05, "onset_above_band_gap_eV": 0.28, "onset_of_direct_absorption_at_10_per_μm_eV": 4.64, "direct_absorption_at_589_nm_per_μm": 0, "efficiency_of_an_ideal_solar_cell_0.5_μm_thick_by_direct_absorption_percent": 0.0}, "structure": {"cell": {"a": 7.777, "b": 10.158, "c": 7.756, "beta": 111.48}, "sites": [["Pm", "8f", 0.2247, 0.0401, 0.4794], ["P", "4e", 0, 0.7427, 0.25], ["P", "8f", 0.1131, 0.2748, 0.1343], ["N", "4e", 0, 0.3502, 0.25], ["N", "8f", 0.0271, 0.3512, 0.9297], ["N", "8f", 0.1054, 0.1197, 0.1354], ["N", "8f", 0.1763, 0.1601, 0.771]], "relaxed_in": "r²SCAN", "starting_structure": "a guess, made by putting other elements into another crystal's structure, and relaxing or resizing it with learned potentials"}, "ground_state": {"method": "r²SCAN", "program": "our DFT code", "energy_above_hull_meV_per_atom": 0, "magnetic_order_without_4f_moments": "none"}, "notes_on_the_results": {"notes": ["Every transition is moved up by 0.84 eV, which makes the least direct gap 4.00 eV, as in HSE06. The band gap in HSE06 is 3.76 eV, and without phonons nothing is absorbed between the two.", "The transition across r²SCAN's least direct gap, at a point near k = (0.1, 1, 0.12), is weak: its Kane energy 2|p|²/m is 0.06 eV, as a mean over polarisations. The first transition at that point whose mean Kane energy is 1 eV or more lies 2.33 eV higher.", "Some polarisation reaches 1 per μm at 4.00 eV, and at 4.22 eV all of them do, a spread of 0.22 eV. The first polarisation lies at 26° from c and the last along b, 90° apart.", "Up to 11 eV, the mean ε₂, smoothed by 0.1 eV, has peaks of 1.3 at 4.8 eV and 7.7 at 9.0 eV."]}, "run_times": {"this_property": ["Our DFT code, HSE06 single point with band energies (24 atoms, 45 k-points, bands at 9 k-points): 7.3 min on 16 vCPUs (Intel Xeon).", "Our DFT code, r²SCAN single point with independent-particle optics (24 atoms, 84 k-points, 157 bands, k·p interpolation between the k-points): 57 s on 16 vCPUs (Intel Xeon).", "Our DFT code, r²SCAN single point with independent-particle optics (24 atoms, 84 k-points, 1 k-point for the optics, 56 empty bands): 14 s on 16 vCPUs (Intel Xeon).", "Together these used 2.3 vCPU-hours."]}}